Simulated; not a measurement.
{"formula": "Sn2O(SO4)", "space_group": "P-42_1c", "property": "point defect", "of": {"defect": "F on O's site", "site": ["O", "8e", 0.1521, 0.321, 0.438]}, "method": {"name": "HSE06 supercell at one k-point, with the atoms held where r²SCAN left them after a search in PBEsol, and corrected for its size", "program": "VASP 6.6.1, with our DFT code for the band gap and the permittivities, and pydefect 0.10.1 for the correction"}, "notes": ["Only the nearest neighbours are listed, so longer bonds may be left out.", "The remaining notes are on the crystal's structure and ground state.", "The gap in r²SCAN is typically 20 to 30% too narrow, by our tests."], "caution": "Some of these results are doubtful; see the notes after them.", "values": {"host_band_gap_eV": 4.59, "stable_charges": [1, -1], "transition_levels": [{"charges": "+1/-1", "above_valence_band_eV": 1.83, "below_conduction_band_eV": 2.76}]}, "structure": {"cell": {"a": 10.979, "c": 8.974}, "sites": [["Sn", "8e", 0.005, 0.1618, 0.1337], ["Sn", "8e", 0.0154, 0.2896, 0.757], ["S", "8e", 0.2072, 0.7925, 0.5078], ["O", "8e", 0.0169, 0.1266, 0.8881], ["O", "8e", 0.102, 0.8322, 0.5989], ["O", "8e", 0.1521, 0.321, 0.438], ["O", "8e", 0.1583, 0.7151, 0.0055], ["O", "8e", 0.1653, 0.1871, 0.65]], "relaxed_in": "r²SCAN", "starting_structure": "a calculated one from the Materials Project"}, "ground_state": {"method": "r²SCAN", "program": "our DFT code", "energy_above_hull_meV_per_atom": 164, "magnetic_order": "none"}, "notes_on_the_results": {"notes": ["Charges from +1 to −1 were calculated, in a supercell of 128 atoms whose images lie 14.2 Å apart. There, at one mean-value k-point, away from Γ, VASP relaxed 14 defect structures with PBEsol, and then, with r²SCAN, the best at each charge that the defect held. A relaxation stops, often at its first step in the second functional, once it is predicted to gain under 4 meV more in the first or 8 meV in the second, and that gain is counted. One that runs out of steps may have up to 50 meV left. The size correction (after Kumagai and Oba) uses a static permittivity of 15.7 to 17.3 by axis. Of three sites it is on the one that is lowest at a charge of +1, by 0.02 and 0.13 eV in PBEsol. Its other charges were started only there, and on another site its levels may differ. Of the five sites that O has, only three were calculated.", "VASP then ran HSE06 on four of the defect's structures and on the perfect cell, with the atoms held. Those are the states that were stable in r²SCAN or might become so, and the hybrid hasn't tested any other charge. The valence-band top is the perfect cell's highest level, moved by r²SCAN's step from its k-point to the true top, and the gap of 4.6 eV is HSE06's by our DFT code. These values leave out spin–orbit coupling, which narrows the ground state's gap by 0.02 eV.", "As the Fermi level rises through the gap, the defect's charge goes from +1 to −1. (+1/−1) lies 1.83 eV above the valence-band top and 2.76 eV below the conduction-band bottom. It takes more than one electron at once (negative U), and there the charge 0 lies 0.83 eV higher.", "Counting from the valence-band top, the study from r²SCAN's energies, in the same gap, has (+1/−1) at 1.68 eV.", "At a charge of +1, it has 1 S at 1.61 Å, where O had 1 S at 1.47 Å. At a charge of −1, it has 1 Sn at 2.12 Å, where O had 1 S at 1.47 Å (of which 1 S is now 3.26 Å away), and lies 0.9 Å off the site, and one S atom has moved 1.2 Å away from the defect's site.", "HSE06 often makes so wide a gap too narrow, by a few tenths of an eV or, in the widest, by over 2 eV, so levels may lie further from one edge or both than is given, and one just inside the true gap may be missed.", "The remaining notes are on the crystal's structure and ground state.", "Learned potentials relaxed some other structures of this formula and put them higher, and DFT didn't calculate them, so one may still be lower."], "on_the_method": {"known_error": "Twenty donors' levels were 0.13 eV from measured ones on average, but the eight deeper than 0.1 eV were 0.3 off and the worst 1.2."}}, "run_times": {"this_property": ["Our DFT code, r²SCAN single point, 2 runs (64 atoms): 30 s (3×3×3 k-mesh) and 2.2 min (54 k-points) on 4 vCPUs (Intel Xeon).", "Our DFT code, HSE06 single point (64 atoms, 4 k-points): 5.3 min on 32 vCPUs (Intel Xeon).", "Our DFT code, r²SCAN single point with band energies (64 atoms, 16 k-points, bands at 4 k-points): 25 s on 16 vCPUs (Intel Xeon).", "Our DFT code, r²SCAN DFPT Γ-point phonons, permittivity and Born charges with their ground state (64 atoms, 3×3×3 k-mesh, further k-points of its own for the field's response): 9.2 min on 16 vCPUs (AMD EPYC).", "pydefect, finite-size charge corrections, 19 runs: 2 to 3 s each on 4 vCPUs, summing to 40 s.", "Its runs, timed or not, include those on the perfect crystal, and the semilocal search for the defect's structures."]}}